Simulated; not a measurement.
{"formula": "BaSrMnO4", "space_group": "I4mm", "property": "relaxed structure and formation energy", "method": {"name": "r²SCAN+U (U = 1.7 eV on Mn)", "program": "dft", "known_error": "On oxides and halides with a U in our tests, it missed measured formation enthalpies by 0.03 eV per atom and volumes by 1% on average. Its competing phases and elements may have used any of our builds. Put on one zero, their energies agreed within 0.13 meV per atom in nine of ten, but about one magnetic run in fifty ended in another state."}, "notes": ["A learned potential took the relaxation's first steps, and DFT finished it. No distortion of lower symmetry was looked for, except any that an order of spins or orbitals brings, so the crystal may be unstable against one.", "The hull is built from a list of measured and predicted phases of these elements, in the same method. Most of those were relaxed by a learned potential and then loosely by DFT, which in a few left the potential's cell as it was.", "The energies of the metals with a U, and of O₂, F₂ and Cl₂, each have a shift that is fitted to measured formation enthalpies.", "A label such as O1 counts that element's sites, in the structure's order.", "The formation energy is relative to bcc Ba, fcc Sr (ferromagnetic in r²SCAN, unlike the real metal; the moments lower that metal by about 8 meV per Sr atom), Mn's fitted energy and O₂'s fitted energy.", "Our list of phases has no other structure of this formula, so none was compared.", "Its gap is called direct or indirect in the zone of the magnetic cell, which is twice as large as the crystal's primitive cell and folds its bands.", "In our tests on oxides, the gap in r²SCAN with a U missed measured ones by 0.5 eV on average, and was about as often too wide as too narrow.", "r²SCAN+U can choose the wrong magnetic order, or give one to a crystal that really has none."], "values": {"formation_energy_eV_per_atom": -2.665, "energy_above_hull_meV_per_atom": 42, "band_gap_eV": 0.91, "gap_is_direct": true, "least_direct_gap_eV": 0.91, "density_g_per_cm3": 5.92, "volume_Å3_per_atom": 13.77, "magnetic_order": "antiferromagnetic", "kind_of_order_is_decided_in_this_method": true, "net_moment_μB_per_formula_unit": 0.0, "dimensions_of_bonding": 3, "is_polar": true, "nearest_neighbours_Å": {"Mn–O": 1.92, "Sr–O": 2.6, "Ba–O": 2.62}, "neighbours": {"Ba": "9 O (1 at 2.62, 4 at 2.73 and 4 at 2.76 Å)", "Sr": "9 O (4 at 2.60 and 5 at 2.73 Å)", "Mn": "6 O (1 at 1.92, 4 at 1.93 and 1 at 1.96 Å) [MnO₆ octahedron]", "O1": "1 Mn at 1.96 Å, 1 Sr at 2.73 Å and 4 Ba at 2.73 Å", "O2": "1 Mn at 1.92 Å, 1 Ba at 2.62 Å and 4 Sr at 2.73 Å", "O3": "2 Mn at 1.93 Å (177° apart), 2 Sr at 2.60 Å and 2 Ba at 2.76 Å"}, "shortest_distances_of_other_pairs_Å": {"Sr–Mn": 3.26, "Ba–Mn": 3.34, "Ba–Sr": 3.71, "Ba–Ba": 3.86, "Sr–Sr": 3.86, "Mn–Mn": 3.86}, "lowest_mixture_of_other_formulas": [{"formula": "Sr2MnO4", "space_group": "I4/mmm", "share_of_atoms": 0.417, "formation_energy_eV_per_atom": -2.74, "structure_is_from": "the Materials Project"}, {"formula": "Ba4SrMn2O9", "space_group": "P321", "share_of_atoms": 0.381, "formation_energy_eV_per_atom": -2.723, "structure_is_by_analogy": true}, {"formula": "Ba4Mn3O10", "space_group": "Cmce", "share_of_atoms": 0.202, "formation_energy_eV_per_atom": -2.608, "structure_is_from": "the Materials Project"}], "energy_above_that_mixture_meV_per_atom": 42}, "structure": {"cell": {"a": 3.863, "c": 12.923}, "sites": [["Ba", "2a", 0, 0, 0], ["Sr", "2a", 0, 0, 0.2868], ["Mn", "2a", 0, 0, 0.6491], ["O", "2a", 0, 0, 0.4978], ["O", "2a", 0, 0, 0.7974], ["O", "4b", 0, 0.5, 0.1526]], "relaxed_in": "r²SCAN+U (U = 1.7 eV on Mn)", "before_relaxation": {"source": "a calculated one from the Alexandria database", "space_group": "I4mm", "cell": {"a": 3.975, "c": 12.974}, "sites": [["Ba", "2a", 0, 0, 0], ["Sr", "2a", 0, 0, 0.2839], ["Mn", "2a", 0, 0, 0.6478], ["O", "2a", 0, 0, 0.493], ["O", "2a", 0, 0, 0.7978], ["O", "4b", 0, 0.5, 0.1515]]}}, "notes_on_the_results": {"notes": ["Through its 9 O, Ba shares faces with 4 Ba, 1 Sr and 4 Mn, edges with 4 Sr, and corners with 4 Ba, 4 Sr and 1 Mn. Through its 9 O, Sr shares faces with 1 Ba, 4 Sr and 4 Mn, edges with 4 Ba, and corners with 4 Ba, 4 Sr and 1 Mn. Through its 6 O, Mn shares faces with 4 Ba and 4 Sr, and corners with 1 Ba, 1 Sr and 4 Mn (Mn–O–Mn 177°).", "Occupations of the d shells' natural orbitals, out of 1 for each spin, with U = 1.7 eV on Mn: Mn, majority 0.99 × 3, 0.52, 0.44 and minority 0.33, 0.28, 0.15 × 3."]}, "run_times": {"relaxation_and_ground_state": ["The learned potential PET-OMat, first guess at the structure, which DFT may not use (7 atoms): 9 s on 4 vCPUs (AMD EPYC).", "r²SCAN+U single point, 19 runs: from 7 s (7 atoms, 100 k-points, spin-polarised) to 44 s (7 atoms, 972 k-points, spin-polarised) on 4 vCPUs, summing to 5.5 min.", "r²SCAN+U single point, 3 runs (14 atoms, spin-polarised): from 8 s to 13 s (both of those: 144 k-points, light settings) on 16 vCPUs (AMD EPYC), summing to 29 s.", "r²SCAN+U search for the lowest filling of the orbitals (7 atoms, 32 k-points, spin-polarised, light settings): 10 s on 4 vCPUs (Intel Xeon).", "r²SCAN+U relaxation, 2 runs (spin-polarised, 5 steps): 11 s (7 atoms, 400 k-points) and 12 s (14 atoms, 120 k-points) on 16 vCPUs.", "r²SCAN+U single point with band energies, 2 runs (14 atoms, 200 k-points, spin-polarised): 11 s (bands at 8 k-points) and 17 s (bands at 133 k-points) on 16 vCPUs (AMD EPYC).", "Together these used 45 vCPU-minutes."]}}